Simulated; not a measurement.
{"material": "amorphous Sr₀.₇Zr₀.₃O₁.₃ on monolayer WS₂", "family": "amorphous insulators on monolayer channels", "design": {"channel": "WS2", "host": "Sr", "guest": "Zr", "share": 0.3, "nitrogen": 0}, "what": "one cell of amorphous Sr₀.₇Zr₀.₃O₁.₃", "formula": "Sr30Zr13O56", "method": "Quenched from the melt with the learned potential PET-MAD, which also gave the vibrations, and relaxed with its cell in r²SCAN (our DFT code). The gap with vibrations is from one snapshot, so its difference from the gap at rest is noisy. A gap is at Γ. It passes over one filled level for every 20 anions, and up to as many empty ones that are spread over fewer than ten atoms. The optical permittivity is from r²SCAN in VASP.", "check_against_measurements": {"summary": "This method failed its check, against 20 barriers for holes by photoemission on MoS₂ and WS₂ of one or more layers. A change of insulator was 1.31 eV off (root mean square), where 0.5 was allowed and predicting no change gives 1.28. The values were 1.0 eV off, and the worst, one each of TiO₂ and ZnO, 2.5 eV. Three changes of channel on silica were 0.95 eV off, against 0.57. Six conduction edges by internal photoemission were from 0.4 eV too low to 1.4 eV too high. These figures are from before hydrogen was tethered to the anions in the melt. The channel's gap, which the barrier for electrons subtracts, is unchecked, as are the density, the permittivity and the bonds.", "properties": {}}, "caveats": ["By our own rule, a cell is partly crystallised if its cations' strongest Bragg peak is over half a perfect crystal's. Glassy ones have 0.15 to 0.4 of it, and some lie between.", "The hybrid's gaps of these glasses can miss those of real films by about 2 eV either way. Silica's is 9.9 eV against a measured 8.9 (Afanas'ev and Stesmans, 2000)."], "quench_ps": 13.8, "partly_crystallised": false, "density_g_cm3": 4.416, "optical_permittivity_zz": 3.341, "gap_ev": {"r2scan": 3.292, "hse06": 4.253, "dielectric_dependent_pbe0": 5.402, "dielectric_dependent_pbe0_with_vibrations": 5.239}, "cations": {"Sr": {"anions_around": 5.767, "median_bond_angstrom": 2.54}, "Zr": {"anions_around": 5.462, "median_bond_angstrom": 2.07}}, "largest_force_left_ev_angstrom": 0.026, "structure_from_learned_potential": {"lattice_angstrom": [[12.167, 0.0, 0.0], [0.0, 12.167, 0.0], [0.0, 0.0, 12.167]], "sites_fractional": [["Sr", 0.2718, 0.4909, 0.2652], ["Sr", 0.0085, 0.2326, 0.5175], ["Sr", 0.9381, 0.9838, 0.7058], ["Sr", 0.2669, 0.6186, 0.5416], ["Sr", 0.524, 0.6512, 0.216], ["O", 0.11, 0.6763, 0.4111], ["O", 0.8804, 0.3941, 0.5232], ["Sr", 0.7307, 0.9818, 0.0597], ["O", 0.392, 0.5213, 0.1118], ["O", 0.9904, 0.4231, 0.802], ["O", 0.1603, 0.6348, 0.1824], ["O", 0.5902, 0.8382, 0.5718], ["O", 0.375, 0.4816, 0.8655], ["Sr", 0.5172, 0.987, 0.2343], ["O", 0.3705, 0.7886, 0.1], ["O", 0.0809, 0.6456, 0.8943], ["O", 0.634, 0.4324, 0.5426], ["O", 0.518, 0.3217, 0.0241], ["Zr", 0.5214, 0.8277, 0.9725], ["O", 0.7418, 0.0193, 0.6922], ["Zr", 0.945, 0.1426, 0.0414], ["O", 0.9559, 0.5169, 0.297], ["Sr", 0.3179, 0.2928, 0.5607], ["O", 0.3022, 0.2372, 0.9428], ["Sr", 0.5208, 0.5799, 0.7651], ["O", 0.4593, 0.9765, 0.0193], ["Sr", 0.0381, 0.8274, 0.9956], ["Sr", 0.7077, 0.2865, 0.0704], ["O", 0.8573, 0.1616, 0.4153], ["O", 0.1967, 0.1756, 0.4714], ["Zr", 0.0126, 0.8018, 0.487], ["O", 0.2197, 0.9248, 0.9236], ["O", 0.3881, 0.6238, 0.3668], ["Zr", 0.3815, 0.3999, 0.0035], ["O", 0.9286, 0.6726, 0.0955], ["Sr", 0.7737, 0.4922, 0.3819], ["Sr", 0.5458, 0.0316, 0.6032], ["Zr", 0.177, 0.2707, 0.0439], ["O", 0.1918, 0.4332, 0.5884], ["O", 0.58, 0.1808, 0.7322], ["Sr", 0.0342, 0.505, 0.4916], ["O", 0.1487, 0.88, 0.1542], ["O", 0.5102, 0.8267, 0.3352], ["Zr", 0.4872, 0.7519, 0.4783], ["Sr", 0.4861, 0.3026, 0.2468], ["Sr", 0.8254, 0.4876, 0.6946], ["Sr", 0.2018, 0.0962, 0.8152], ["O", 0.1794, 0.4284, 0.0047], ["Sr", 0.991, 0.5001, 0.9967], ["O", 0.2121, 0.6714, 0.7222], ["O", 0.4625, 0.6039, 0.5772], ["Sr", 0.2579, 0.7895, 0.3069], ["O", 0.8708, 0.854, 0.5491], ["O", 0.0925, 0.9224, 0.4099], ["O", 0.975, 0.6432, 0.6214], ["O", 0.8062, 0.2771, 0.7415], ["O", 0.5985, 0.4533, 0.2961], ["Sr", 0.7191, 0.2565, 0.5539], ["Sr", 0.1846, 0.4791, 0.7842], ["Zr", 0.2881, 0.928, 0.0791], ["O", 0.9241, 0.7769, 0.3343], ["O", 0.6682, 0.134, 0.9532], ["O", 0.8845, 0.1091, 0.8746], ["O", 0.0396, 0.1677, 0.7028], ["O", 0.7143, 0.6195, 0.7972], ["Sr", 0.3193, 0.8369, 0.7418], ["Zr", 0.5219, 0.4998, 0.4467], ["Sr", 0.2267, 0.9885, 0.5376], ["Zr", 0.0504, 0.7198, 0.7438], ["O", 0.898, 0.3056, 0.9882], ["O", 0.6152, 0.1657, 0.2042], ["O", 0.346, 0.0386, 0.6919], ["Zr", 0.0078, 0.6571, 0.2426], ["O", 0.3277, 0.0126, 0.2194], ["O", 0.0782, 0.199, 0.9286], ["O", 0.7451, 0.9633, 0.2675], ["O", 0.4376, 0.7358, 0.8668], ["O", 0.657, 0.8715, 0.8915], ["Sr", 0.2161, 0.151, 0.2853], ["Sr", 0.2717, 0.6457, 0.9977], ["Sr", 0.7777, 0.7144, 0.9566], ["Zr", 0.7247, 0.1391, 0.8], ["O", 0.4011, 0.3849, 0.4122], ["O", 0.9286, 0.8132, 0.8194], ["O", 0.0943, 0.8575, 0.643], ["O", 0.338, 0.8172, 0.5202], ["O", 0.6228, 0.7639, 0.0834], ["O", 0.928, 0.9777, 0.0595], ["Sr", 0.7331, 0.8214, 0.4043], ["Sr", 0.7339, 0.8114, 0.7067], ["O", 0.6245, 0.644, 0.4129], ["Sr", 0.4784, 0.1466, 0.9079], ["Zr", 0.9577, 0.263, 0.818], ["Sr", 0.9717, 0.9636, 0.2559], ["Zr", 0.7362, 0.1187, 0.3132], ["O", 0.834, 0.1567, 0.1627], ["O", 0.0802, 0.1687, 0.1447], ["O", 0.2899, 0.3022, 0.1677], ["O", 0.6176, 0.1196, 0.4332]]}, "structure_after_r2scan": {"lattice_angstrom": [[12.282, 0.084, -0.199], [0.084, 12.242, -0.239], [-0.199, -0.239, 11.789]], "sites_fractional": [["Sr", 0.2795, 0.499, 0.2481], ["Sr", 0.9987, 0.2344, 0.521], ["Sr", 0.9327, 0.9847, 0.7144], ["Sr", 0.2731, 0.6026, 0.5419], ["Sr", 0.5151, 0.665, 0.2066], ["O", 0.1091, 0.6742, 0.4159], ["O", 0.8702, 0.3994, 0.5109], ["Sr", 0.7483, 0.9972, 0.0366], ["O", 0.4002, 0.5348, 0.098], ["O", 0.9839, 0.4152, 0.8043], ["O", 0.1562, 0.6553, 0.1769], ["O", 0.6028, 0.8201, 0.5647], ["O", 0.3559, 0.485, 0.8569], ["Sr", 0.529, 0.9686, 0.2178], ["O", 0.3861, 0.8025, 0.1023], ["O", 0.0823, 0.6452, 0.8982], ["O", 0.618, 0.4394, 0.6034], ["O", 0.5351, 0.3504, 0.9612], ["Zr", 0.5307, 0.8282, 0.9619], ["O", 0.7354, 0.0064, 0.6934], ["Zr", 0.9526, 0.164, 0.0672], ["O", 0.9668, 0.5098, 0.2844], ["Sr", 0.309, 0.294, 0.5598], ["O", 0.3015, 0.2447, 0.9295], ["Sr", 0.5302, 0.554, 0.768], ["O", 0.4545, 0.9737, 0.9826], ["Sr", 0.0459, 0.8336, 0.0226], ["Sr", 0.6928, 0.2836, 0.0576], ["O", 0.8485, 0.1433, 0.419], ["O", 0.192, 0.1679, 0.4685], ["Zr", 0.014, 0.8016, 0.4966], ["O", 0.2159, 0.9125, 0.9207], ["O", 0.3803, 0.6426, 0.3587], ["Zr", 0.3914, 0.4006, 0.9929], ["O", 0.9269, 0.6776, 0.0998], ["Sr", 0.7842, 0.4642, 0.3458], ["Sr", 0.5479, 0.0152, 0.5869], ["Zr", 0.193, 0.2785, 0.0557], ["O", 0.1796, 0.431, 0.5847], ["O", 0.5823, 0.1804, 0.7008], ["Sr", 0.0248, 0.5101, 0.4933], ["O", 0.176, 0.9122, 0.1646], ["O", 0.526, 0.8241, 0.3399], ["Zr", 0.4794, 0.7465, 0.477], ["Sr", 0.4654, 0.2457, 0.2866], ["Sr", 0.8133, 0.4757, 0.6974], ["Sr", 0.1935, 0.0926, 0.8242], ["O", 0.1739, 0.4308, 0.0195], ["Sr", 0.9915, 0.5015, 0.0042], ["O", 0.2135, 0.6749, 0.7239], ["O", 0.4676, 0.6079, 0.5762], ["Sr", 0.247, 0.7888, 0.309], ["O", 0.8724, 0.8619, 0.5445], ["O", 0.0941, 0.9196, 0.4126], ["O", 0.978, 0.6616, 0.6215], ["O", 0.8101, 0.2681, 0.7294], ["O", 0.6245, 0.3611, 0.3666], ["Sr", 0.6954, 0.265, 0.5438], ["Sr", 0.17, 0.4784, 0.7858], ["Zr", 0.3049, 0.9394, 0.0694], ["O", 0.9219, 0.7742, 0.3376], ["O", 0.6526, 0.132, 0.9345], ["O", 0.8737, 0.1136, 0.8906], ["O", 0.0363, 0.1617, 0.7092], ["O", 0.7203, 0.6155, 0.8058], ["Sr", 0.3254, 0.8362, 0.7444], ["Zr", 0.5397, 0.4849, 0.464], ["Sr", 0.2204, 0.9943, 0.5542], ["Zr", 0.0566, 0.7303, 0.7552], ["O", 0.8932, 0.3132, 0.9958], ["O", 0.6057, 0.1575, 0.1809], ["O", 0.3504, 0.043, 0.7086], ["Zr", 0.0092, 0.6563, 0.248], ["O", 0.3497, 0.0574, 0.1921], ["O", 0.078, 0.1993, 0.9451], ["O", 0.7361, 0.9699, 0.2627], ["O", 0.4468, 0.7261, 0.8616], ["O", 0.6657, 0.8661, 0.8867], ["Sr", 0.1822, 0.0834, 0.283], ["Sr", 0.2839, 0.6534, 0.9775], ["Sr", 0.7815, 0.7181, 0.9654], ["Zr", 0.7199, 0.1401, 0.7864], ["O", 0.3979, 0.4018, 0.425], ["O", 0.9351, 0.822, 0.8346], ["O", 0.0951, 0.8674, 0.6531], ["O", 0.3469, 0.8309, 0.5256], ["O", 0.626, 0.7793, 0.0915], ["O", 0.9471, 0.0002, 0.0913], ["Sr", 0.7271, 0.8097, 0.3952], ["Sr", 0.7431, 0.799, 0.7052], ["O", 0.628, 0.604, 0.3869], ["Sr", 0.4672, 0.1446, 0.8698], ["Zr", 0.9524, 0.2587, 0.8291], ["Sr", 0.9334, 0.9741, 0.2962], ["Zr", 0.7197, 0.1274, 0.3066], ["O", 0.8271, 0.1774, 0.1745], ["O", 0.0868, 0.2105, 0.168], ["O", 0.3279, 0.3218, 0.1516], ["O", 0.5918, 0.1166, 0.4155]]}, "run_times": ["r²SCAN and HSE06 on the channel in our DFT code, 2 runs (3 to 12 atoms): 22 to 28 s each on 16 vCPUs (AMD EPYC, Intel Xeon).", "melt, quench and vibrations of the glass with PET-MAD, 6 runs (99 atoms): 1,698 to 3,676 s each on 4 vCPUs (AMD EPYC).", "r²SCAN relaxation of the glass in our DFT code, 6 runs (99 atoms): 137 to 946 s each on 16 vCPUs (AMD EPYC, Intel Xeon).", "levels of the glass in our DFT code, once with HSE06 and twice with dielectric-dependent PBE0, 6 runs (99 atoms): 280 to 644 s each on 16 vCPUs (AMD EPYC, Intel Xeon).", "melt and quench of the film with PET-MAD, 16 runs (120 atoms): 625 to 4,192 s each on 4 vCPUs (AMD EPYC, Intel Xeon).", "relaxation of the sheet on the film with PET-MAD and D3, 16 runs (156 atoms): 292 to 916 s each on 4 vCPUs (AMD EPYC).", "r²SCAN+rVV10 relaxation of the stack in our DFT code, 15 runs (156 atoms): 89 to 146 s each on 16 vCPUs (AMD EPYC, Intel Xeon).", "r²SCAN+rVV10 relaxation of the stack in our DFT code, with no result as it stopped with an error, 2 runs: 159 to 172 s each on 16 vCPUs (AMD EPYC)."]}